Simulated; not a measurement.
{"formula": "VRh2Cu", "space_group": "Fm-3m", "property": "relaxed structure and formation energy", "method": {"name": "r²SCAN", "program": "dft", "known_error": "On alloys and other crystals with few anions or none in our tests, it missed measured formation enthalpies by 0.05 eV per atom and volumes by 1.5% on average. Its competing phases and elements may have used any of our builds. Put on one zero, their energies agreed within 0.13 meV per atom in nine of ten, but about one magnetic run in fifty ended in another state."}, "notes": ["A learned potential took the relaxation's first steps, and DFT finished it. No distortion of lower symmetry was looked for, except any that an order of spins or orbitals brings, so the crystal may be unstable against one.", "The hull is built from a list of measured and predicted phases of these elements, in the same method. Most of those were relaxed by a learned potential and then loosely by DFT, which in a few left the potential's cell as it was.", "In our tests the cohesive energies of 22 transition metals missed by 0.4 eV per atom on average, and a compound carries its elements' errors in proportion.", "The states at the Fermi level are averaged over about 0.1 eV.", "The formation energy is relative to bcc V, fcc Rh and fcc Cu.", "The relaxed crystal is itself among the listed phases, one from the Materials Project."], "structure": {"cell": {"a": 5.918}, "sites": [["V", "4a", 0, 0, 0], ["Rh", "8c", 0.25, 0.25, 0.25], ["Cu", "4b", 0.5, 0.5, 0.5]], "relaxed_in": "r²SCAN", "before_relaxation": {"source": "a calculated one from the Alexandria database", "space_group": "Fm-3m", "cell": {"a": 5.986}, "sites": [["V", "4a", 0, 0, 0], ["Rh", "8c", 0.25, 0.25, 0.25], ["Cu", "4b", 0.5, 0.5, 0.5]]}}, "values": {"formation_energy_eV_per_atom": -0.328, "energy_above_hull_meV_per_atom": 6, "cohesive_energy_eV_per_atom": 5.19, "band_gap_eV": 0.0, "states_at_fermi_level_per_eV_per_atom": 0.25, "unenhanced_sommerfeld_coefficient_mJ_per_K2_per_mol_of_atoms": 0.59, "density_g_per_cm3": 10.26, "volume_Å3_per_atom": 12.96, "magnetic_order": "none", "dimensions_of_bonding": 3, "is_polar": false, "nearest_neighbours_Å": {"Rh–Cu": 2.56, "V–Rh": 2.56}, "neighbours": {"V": "8 Rh at 2.56 Å and 6 Cu at 2.96 Å", "Rh": "4 V at 2.56 Å, 4 Cu at 2.56 Å and 6 Rh at 2.96 Å", "Cu": "8 Rh at 2.56 Å and 6 V at 2.96 Å"}, "lowest_mixture_of_other_formulas": [{"formula": "VRh3", "space_group": "P6_3/mmc", "share_of_atoms": 0.5, "formation_energy_eV_per_atom": -0.424, "structure_is_from": "the Materials Project"}, {"formula": "VRh", "space_group": "Cmmm", "share_of_atoms": 0.25, "formation_energy_eV_per_atom": -0.442, "structure_is_from": "the Materials Project"}, {"formula": "Cu", "share_of_atoms": 0.25}], "energy_above_that_mixture_meV_per_atom": -5}, "notes_on_the_results": {"notes": ["The crystal lies 6 meV per atom above another structure of this formula, one from Alexandria in space group Pmmn. That structure has a formation energy of −0.333 eV per atom and 12.9 Å³ per atom, and is listed with 8 atoms in its primitive cell. On its own mesh of k-points, that structure's gap is zero in r²SCAN.", "The VRh₃ in the mixture lies 9 meV per atom below a measured form, which is in space group Pm-3m (COD 1523066).", "No lower state came from starting with parallel or opposed spins.", "Its electrons could fill whole bands, but these overlap the next by at least 0.91 eV."]}, "run_times": {"relaxation_and_ground_state": ["The learned potential PET-OMat, first guess at the structure, which DFT may not use (4 atoms): 8 s on 4 vCPUs (AMD EPYC).", "r²SCAN single point, 8 runs: from 4 s (4 atoms, 864 k-points, light settings) to 14 s (8 atoms, 432 k-points, spin-polarised, light settings) on 4 vCPUs (AMD EPYC), summing to 57 s.", "r²SCAN relaxation, 2 runs (4 atoms): 7 s (9×9×9 k-mesh, 5 steps) and 11 s (16×16×16 k-mesh, 4 steps) on 4 vCPUs (AMD EPYC).", "r²SCAN single point with band energies (4 atoms, 1,024 k-points, bands at 145 k-points): 8 s on 4 vCPUs (AMD EPYC).", "Together these used 6.1 vCPU-minutes."]}}